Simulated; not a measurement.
{"series": "CCHN* → CHC* + N*, on the clean faces of conductors", "what_changes": "the face", "about": "These values are gathered from the members' own records, and the series may have further members that aren't given here. A pair of members is compared in the methods that have both. The methods disagree on it if two put it in opposite orders, each by more than any stated margin, and it's otherwise too close to tell if one is within that margin. Signs are counted likewise. A percentage is null where the mean size is within the margin. Agreement between methods doesn't show that they're right.", "quantities": [{"quantity": "the reaction's energy, in eV", "methods_and_checks": ["Plane-wave PAW DFT. rev-vdW-DF2 made the structures and vibrations, from starts that learned potentials proposed, and r²SCAN+rVV10, optB88-vdW and RPBE are single points on those structures. optB88-vdW is close kin to rev-vdW-DF2, so their agreement shows little, and RPBE has no dispersion, so it binds large fragments too weakly. A star marks what is adsorbed. Each fragment is alone in its cell on a clean face, where a film that grows is crowded and rough. Energies are electronic, with no zero-point energy unless they say so. Against 9 binding energies of H, O and small molecules on Ru, Rh and Ir, derived from measurements, the mean absolute error was 0.33 eV (29% of the mean size) in rev-vdW-DF2, 0.49 (43%) in r²SCAN+rVV10, 0.33 (29%) in optB88-vdW and 0.29 (25%) in RPBE. In rev-vdW-DF2, all of them were too strong. RPBE's error is mostly that of NH₃ and two alkanes, which it binds too weakly or not at all. In rev-vdW-DF2, 7 differences between them of over 0.2 eV (0.61 on average) were 25% off, and 100% had the right sign. So rev-vdW-DF2 missed our pass mark (0.2 eV and 25%, with differences under 50% off and 85% right in sign). Trends between faces are barely tested. No measured case had a halogen, a precursor or a large ligand, or was on Mo or a compound."], "members": [{"member": "CoSi₂(110)", "rev-vdW-DF2": 0.66, "r²SCAN+rVV10": 0.46, "optB88-vdW": 0.61, "RPBE": 0.68}, {"member": "NiAl(110)", "rev-vdW-DF2": -0.05, "r²SCAN+rVV10": -0.23, "optB88-vdW": -0.09, "RPBE": 0.09}], "agreement": {"margin": 0.05, "all methods but RPBE": {"on_each_member's_sign": {"agree": 1, "disagree": 0, "too_close_to_tell": 1}, "on_each_pair's_order": {"agree": 1, "disagree": 0}}, "all methods": {"on_each_member's_sign": {"agree": 1, "disagree": 1}, "on_each_pair's_order": {"agree": 1, "disagree": 0}}, "r²SCAN+rVV10 against rev-vdW-DF2": {"on_each_member's_sign": {"agree": 1, "disagree": 0, "too_close_to_tell": 1}, "on_each_pair's_order": {"agree": 1, "disagree": 0}, "mean_difference": -0.19, "mean_absolute_difference_as_percent_of_the_mean_size": 53.5, "mean_absolute_difference_in_changes_between_members_as_percent_of_their_mean_size": 2.8}, "optB88-vdW against rev-vdW-DF2": {"on_each_member's_sign": {"agree": 1, "disagree": 0, "too_close_to_tell": 1}, "on_each_pair's_order": {"agree": 1, "disagree": 0}, "mean_difference": -0.045, "mean_absolute_difference_as_percent_of_the_mean_size": 12.7, "mean_absolute_difference_in_changes_between_members_as_percent_of_their_mean_size": 1.4}, "RPBE against rev-vdW-DF2": {"on_each_member's_sign": {"agree": 1, "disagree": 0, "too_close_to_tell": 1}, "on_each_pair's_order": {"agree": 1, "disagree": 0}, "mean_difference": 0.08, "mean_absolute_difference_as_percent_of_the_mean_size": 22.5, "mean_absolute_difference_in_changes_between_members_as_percent_of_their_mean_size": 16.9}}}, {"quantity": "the barrier, as the rise from the reactants to the highest of them, the top and the products, in eV", "methods_and_checks": ["Plane-wave PAW DFT. rev-vdW-DF2 made the structures and vibrations, from starts that learned potentials proposed, and r²SCAN+rVV10, optB88-vdW and RPBE are single points on those structures. optB88-vdW is close kin to rev-vdW-DF2, so their agreement shows little, and RPBE has no dispersion, so it binds large fragments too weakly. A star marks what is adsorbed. Each fragment is alone in its cell on a clean face, where a film that grows is crowded and rough. Energies are electronic, with no zero-point energy unless they say so. Against 15 barriers of small molecules on Ru, Rh, Ir and NiAl, derived from measurements (three are those of functionals that match molecular beams, one of them RPBE), the mean absolute error was 0.41 eV (46% of the mean size) in rev-vdW-DF2, 0.50 (55%) in r²SCAN+rVV10, 0.35 (39%) in optB88-vdW and 0.16 (18%) in RPBE. On average rev-vdW-DF2 put the 7 from the gas 0.56 eV (77%) too low, the 5 splittings on the surface 0.29 eV (31%) too low and the 3 recombinations 0.28 eV (22%) too high. In rev-vdW-DF2, 29 differences between them of over 0.2 eV (0.87 on average) were 58% off, and 86% had the right sign. So rev-vdW-DF2 missed our pass mark (0.2 eV and 25%, with differences under 50% off and 85% right in sign). RPBE met it. Trends between faces are barely tested. No measured case had a halogen, a precursor or a large ligand, or was on Mo or a silicide."], "members": [{"member": "CoSi₂(110)", "rev-vdW-DF2": 1.08, "r²SCAN+rVV10": 0.95, "optB88-vdW": 1.05, "RPBE": 1.17}, {"member": "NiAl(110)", "rev-vdW-DF2": 1.32, "r²SCAN+rVV10": 1.31, "optB88-vdW": 1.3, "RPBE": 1.33}], "agreement": {"margin": 0.05, "all methods but RPBE": {"on_each_member's_sign": {"agree": 2, "disagree": 0}, "on_each_pair's_order": {"agree": 1, "disagree": 0}}, "all methods": {"on_each_member's_sign": {"agree": 2, "disagree": 0}, "on_each_pair's_order": {"agree": 1, "disagree": 0}}, "r²SCAN+rVV10 against rev-vdW-DF2": {"on_each_member's_sign": {"agree": 2, "disagree": 0}, "on_each_pair's_order": {"agree": 1, "disagree": 0}, "mean_difference": -0.07, "mean_absolute_difference_as_percent_of_the_mean_size": 5.8, "mean_absolute_difference_in_changes_between_members_as_percent_of_their_mean_size": 50.0}, "optB88-vdW against rev-vdW-DF2": {"on_each_member's_sign": {"agree": 2, "disagree": 0}, "on_each_pair's_order": {"agree": 1, "disagree": 0}, "mean_difference": -0.025, "mean_absolute_difference_as_percent_of_the_mean_size": 2.1, "mean_absolute_difference_in_changes_between_members_as_percent_of_their_mean_size": 4.2}, "RPBE against rev-vdW-DF2": {"on_each_member's_sign": {"agree": 2, "disagree": 0}, "on_each_pair's_order": {"agree": 1, "disagree": 0}, "mean_difference": 0.05, "mean_absolute_difference_as_percent_of_the_mean_size": 4.2, "mean_absolute_difference_in_changes_between_members_as_percent_of_their_mean_size": 33.3}}}]}